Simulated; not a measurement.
{"film": "amorphous In–Ga–Zn oxide (In:Ga:Zn = 3:1:2)", "defect": "two H in an oxygen vacancy", "method": "Plane-wave PAW DFT in VASP 6.6.1, with the potentials In_d, Ga_d_GW, Zn, O and H, at 450 eV, in a periodic amorphous cell of about 72 metal atoms, made self-consistent at the one k-point (¼, ¼, ¼). Each run begins with a rough one in PBEsol, which in a charged cell gives a BRMIX warning, as it starts from neutral atoms. Every run is a single point at a structure that r²SCAN relaxed in our DFT code, in a cell that a learned potential had quenched. A defect's structure is a minimum from a search about one site. It needn't be the lowest there, nor its charge the stable one. The cell has one defect for about 100 O, and a uniform background cancels any charge. Its O are matched to the perfect film's by the least movement, which also names any vacant site, and a distance from the defect is from the nearest of that site and its H. r²SCAN and LAK are meta-GGAs, and HSE06 is a screened hybrid. A shift is a core electron's binding energy, as XPS sees it, less its element's mean in the perfect cell. An initial-state shift has no hole, and is that of the depth of r²SCAN's 1s level, for the metals too. A shift with the hole comes from the cost in total energy of taking an electron from one atom's O 1s, In 3d, Ga 2p or Zn 2p shell and out of the cell, while the valence electrons relax, without spin, and the atoms and the other core electrons are held. That cost less the 1s level's depth is set against its mean over eight O, or two atoms of that metal, drawn at random from the perfect cell, and the difference is added to the initial-state shift. A defect's cell is aligned with the perfect one on the levels of the half of the atoms that lie furthest from the defect. The atoms described are any hydroxyl's O, the nearest metal to any H on metal and, where electrons are trapped, the nearby metal or pair of metals whose spheres gain most s electrons in r²SCAN. Beside an H, those must also match the metals that hold the electrons in our DFT code. If that leaves no O or no metal, the most changed one is added, which is that within 4 Å whose 1s level the defect moves most, up or down. In, Ga and Zn count as bonded to O within 2.65, 2.35 and 2.5 Å, and to H within 2.45, 2.2 and 2.25, and H to O within 1.3.", "film's_making": "The film is modelled by 7 cubic, periodic and stoichiometric cells of 168 atoms, with no surface and no hydrogen of their own. A learned potential cooled each from a melt, at 10 K/ps from 1,900 to 700 K, at no pressure. 1 more of this film's cells was dropped for beginning to crystallise. r²SCAN relaxed the cells to zero pressure, though a cube keeps a shear stress of about 1 GPa, and aged them: it put a vacancy (neutral, and +2) or a proton at each O, or a hydride beside each metal atom, relaxed, undid that and relaxed again, and kept any form that was over 0.04 eV lower with no O–O or metal–metal bond. A wider search can still find lower ones. A sputtered or ALD film isn't made so, and its structure may differ.", "known_errors": "An initial-state shift can have the wrong sign beside a defect: in our first 450 or so defects, r²SCAN's hole added 0.4 to 1.0 eV at a hydroxyl, and took 0.3 to 1.0 eV from a metal with trapped electrons, 0.2 ± 0.1 from a hydride's metal and 0.1 ± 0.2 from an O beside a vacancy. Beside a charged defect that was alone, with no free carriers, the shifts would be roughly 0.2 eV higher for each positive charge and lower for each negative one, which can be 100% of them, and that isn't added. The few drawn atoms leave the zero of the shifts with a hole unsure by about 0.04 eV, or 8% of a shift of 0.5 eV. In five defects' cells, a cutoff of 600 eV or four k-points moved r²SCAN's shifts by at most 0.01 eV, or 2% of their mean size. Between gases, such shifts were within about 5% of those of PySCF with all electrons, though each metal had only two or three gases. No larger cell was tried, and no second code has repeated a film.", "lab_check": "Against hydroxyls' measured O 1s shifts in eight crystalline hydroxides and oxyhydroxides, r²SCAN's were 14% (0.16 eV) off on average, mostly too small, which passes our bar of 25%. LAK's and HSE06's were 12% off. In amorphous InGaZnO₄, ZnGa₂O₄ and ZnAl₂O₄, seven separations of O 1s from a metal's line, less the same in that metal's own oxide, were 92% (0.23 eV) off in r²SCAN, which misses that bar, though the sources themselves scatter by 0.1 to 0.3 eV. The shifts of metal–metal bonds in GaSe and InSe had the right sign and were 33% too small, but are too few for a test. No shift at a vacancy or a hydride was checked.", "series": "XPS shifts: pairs of H in oxygen vacancies in amorphous In–Ga–Zn oxide (In:Ga:Zn = 3:1:2)", "cell": {"name": "cell 5, site 86", "atoms_with_no_defect": "In36 Ga12 Zn24 O96", "side_Å": 13.01, "film's_density_g/cm³": 6.19}, "charge": "+2", "hydrogen_is": "one H on metal and a hydroxyl", "metals_about_the_vacant_site_in_the_perfect_film": "In4", "atoms_within_4_Å_of_the_defect_or_described_below,_by_their_numbers_in_this_cell,_xyz_in_Å": "the vacant site: -0.06 0.07 0.16; H 167: 0.00 0.00 0.00; H 168: -2.11 -0.36 2.37; O 122: -1.35 0.16 2.07; In 10: 0.72 -0.20 -1.65; In 32: 0.22 -1.47 1.73; O 73: -3.72 -1.89 2.23; In 2: -1.94 1.40 0.39; In 21: 1.89 1.42 0.85; O 151: -0.06 2.43 1.25; O 153: -3.91 0.49 0.60; Ga 46: -4.76 -0.36 1.96; O 94: 1.78 1.70 -1.23; O 119: 1.59 0.07 2.44; Zn 59: -1.35 -1.56 4.88; O 97: 1.63 -2.43 0.40; O 146: -0.87 0.49 4.92; O 105: -1.14 -2.66 0.67; In 29: -0.34 1.85 3.41; O 166: 0.02 -2.08 -2.21; O 89: 0.05 -2.08 3.71; O 110: -1.93 1.76 -1.66; O 152: -5.10 0.35 3.57; Ga 38: -0.48 -3.26 -0.94; Ga 47: -4.30 -2.74 3.75; In 19: -3.20 -3.14 0.52; O 138: 0.16 0.37 -3.50; O 107: 2.67 -0.91 -2.16; O 157: -2.89 -2.77 4.99; O 83: 3.70 0.10 0.23; O 147: -3.09 3.06 0.92; Zn 55: 3.54 0.85 -1.60", "about_this_form": ["The film doesn't go back once this defect is undone, so its changes include a lasting rearrangement."], "atoms": [{"line": "O 1s of atom 122", "is": "a hydroxyl's O", "neighbours_(and_how_many_O_each_metal_has)": "In at 2.17 Å (5 O), In at 2.29 Å (5 O), In at 2.38 Å (5 O); H at 0.972 Å", "from_the_defect_Å": 0.97, "in_the_perfect_film": "Ga at 1.93 Å (4 O), In at 2.23 Å (5 O), In at 2.24 Å (6 O), In at 2.31 Å (5 O)", "moved_from_there_Å": 0.55, "initial-state_shift_in_r²SCAN_eV": 1.55, "of_which_the_change_from_the_perfect_film_eV": 0.94, "shift_with_the_hole_eV": {"r²SCAN": 2.1, "LAK": 2.25, "HSE06": 2.17}}, {"line": "In 3d of atom 10", "is": "the nearest metal to an H on metal", "neighbours": "O at 2.02, 2.09, 2.14 and 2.21 Å; H at 1.81 Å; nearest metal Zn at 3.01 Å", "from_the_defect_Å": 1.81, "in_the_perfect_film": "O at 2.02, 2.08, 2.08, 2.14 and 2.21 Å; nearest metal Zn at 2.97 Å", "moved_from_there_Å": 0.1, "initial-state_shift_in_r²SCAN_eV": 0.25, "of_which_the_change_from_the_perfect_film_eV": 0.46, "shift_with_the_hole_eV": {"r²SCAN": 0.17, "LAK": 0.16, "HSE06": 0.17}}], "other_atoms_within_4_Å": {"columns": "the atom (and its neighbours), its distance from the defect in Å, its initial-state shift in r²SCAN, and the change in that from the perfect film, in eV", "rows": ["In 32 (5 O and 1 H, was 5 O) 2.22 0.40 -0.01", "O 73 (InGa2) 2.23 0.79 0.21", "In 2 (5 O and 1 H, was 6 O) 2.32 0.70 0.37", "In 21 (5 O, was 6 O) 2.47 0.61 0.40", "O 151 (In4) 2.60 0.92 0.34", "O 153 (In2GaZn) 2.67 0.08 0.01", "Ga 46 (4 O) 2.68 0.15 -0.10", "O 94 (In2Zn2) 2.75 0.55 0.22", "O 119 (In2Ga) 2.82 0.70 0.24", "Zn 59 (4 O) 2.88 0.70 0.06", "O 97 (In2Zn, was InGaZn) 2.95 -0.04 0.12", "O 146 (In2GaZn) 2.96 0.33 0.09", "O 105 (In2Ga) 2.96 0.20 0.12", "In 29 (5 O) 3.02 0.41 0.17", "O 166 (In2Ga) 3.04 -0.10 0.26", "O 89 (InZn2) 3.07 0.07 0.03", "O 110 (In2Zn) 3.09 0.39 0.27", "O 152 (InGaZn) 3.29 0.33 -0.10", "Ga 38 (4 O) 3.42 0.21 0.28", "Ga 47 (4 O) 3.52 0.61 0.10", "In 19 (5 O) 3.52 0.10 0.38", "O 138 (In2Ga) 3.53 -0.29 0.08", "O 107 (In2Zn2) 3.56 0.38 0.16", "O 157 (InGaZn2) 3.64 0.85 0.09", "O 83 (In3Zn) 3.71 0.14 0.12", "O 147 (InGaZn2) 3.84 -0.12 0.04", "Zn 55 (4 O) 3.98 0.30 0.03"]}, "initial-state_shifts_in_r²SCAN_of_the_cell's_94_O_other_than_a_hydroxyl's": {"mean_change_from_the_perfect_film_of_the_17_within_4_Å_eV": 0.14, "greatest_eV": {"here": 0.92, "at_the_same_sites_in_the_perfect_film": 0.76}, "number_over_+0.8_eV": {"here": 3, "at_the_same_sites_in_the_perfect_film": 0}}, "rough_addition_to_the_shifts_beside_the_defect_if_it_were_alone,_with_no_background_or_free_carriers,_as_a_point_charge_in_the_film's_calculated_static_permittivity_eV": 0.37, "mean_seconds_for_one_hole_on_16_vCPUs,_with_the_last_two_starting_from_r²SCAN's_orbitals": {"the start in PBEsol": 252, "r²SCAN": 398, "LAK": 490, "HSE06": 2798}, "run_times": ["r²SCAN ground state, with core levels and field gradients, in VASP, 2 runs (168 to 169 atoms): 620 to 627 s each on 16 vCPUs (AMD EPYC).", "single points with a core hole in r²SCAN, then LAK, then HSE06, in VASP, 2 runs (169 atoms): 3,428 to 4,454 s each on 16 vCPUs (AMD EPYC, Intel Xeon).", "LAK ground state, with core levels and field gradients, in VASP (169 atoms): 876 s on 16 vCPUs (AMD EPYC).", "HSE06 ground state, with core levels and field gradients, in VASP (169 atoms): 3,374 s on 16 vCPUs (Intel Xeon)."]}